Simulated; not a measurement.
{"material": "P4₂/mnm MoO₂(001) on Fm-3m TiC(100)", "family": "joints between two conductors", "design": {"substrate": "TiC", "film": "MoO2 P4_2/mnm", "fit": 1}, "method": "One abrupt interface between two stoichiometric slabs in vacuum, at 0 K, with the film strained to the substrate. Indices are on the axes of each space group's standard setting. Each crystal was relaxed beforehand in r²SCAN+rVV10 in VASP. The learned potential PET-MAD ranked its faces and endings, and with D3 chose the arrangement, and but for magnetic metals and some other magnets set the film's thinning and inner displacements and each slab's far face, which DFT holds as they are. r²SCAN+rVV10 in our DFT code (PAW, 480 eV, dipole correction) relaxed up to 6 Å on each side of the interface, and the same atoms of each slab alone, for up to three pairs of endings. The values are those of the pair with the highest work of separation less the cost of its two cuts, which is the potential's less what the bare slabs gain in DFT.", "check_against_measurements": {"summary": "The works were compared with published values for 30 pairs. The 6 pairs of solid elements, whose values rest on estimated surface energies, were 0.27 J/m² off (root mean square), but the 24 of a metal on a carbide, nitride or boride, mostly measured as liquid drops and then raised by 28% (the median by which the solid metals' calculated surface energies exceed their liquids' measured surface tensions), were 1.3 J/m² too high on average, and their differences hardly beat predicting none (1.15 against 1.26 J/m²). The work functions of 41 faces, nearly all of elements, were 0.31 eV off, and 0.11 eV too low on average. Works between other compounds, and the distance, are unchecked. About a fifth of the library was added after this comparison: most of its magnets, ordered alloys and semimetals, every crystal of over 24 atoms, and those with Pr, Nd or a noble gas.", "properties": {"work of separation": {"bar": "missed, with an error in a change of 1.18 J/m², against a bar of 0.45 and 1.44 for predicting no change", "least_change_taken_as_resolved": "1.45 J/m²"}, "contact potential": {"bar": "missed, with an error in a change of 0.41 eV, against a bar of 0.30 and 0.82 for predicting no change", "least_change_taken_as_resolved": "0.45 eV"}}}, "warnings": ["MoO₂ is taken to have no magnetic order, and so has no spin here, whether or not r²SCAN would give it a moment.", "Nothing tests how far the two crystals would react in time, or whether this interface could be grown. Other faces, endings or oxygen contents can give very different values."], "substrate": {"formula": "TiC", "space_group": "Fm-3m", "lattice_lengths_A": [4.326, 4.326, 4.326], "face": "(100)", "cells_in_the_ending": 1, "outer_planes_before_relaxing": "TiC, TiC at 2.2 Å", "on_the_relaxed_bare_face": "each element's outermost atom lies at a depth of 0.0 Å for C and 0.1 Å for Ti", "bare_work_function_eV": 4.58}, "film": {"formula": "MoO2", "space_group": "P4_2/mnm", "lattice_lengths_A": [4.912, 4.912, 2.706], "face": "(001)", "cells_in_the_ending": 1, "outer_planes_before_relaxing": "MoO₂, MoO₂ at 1.4 Å, MoO₂ at 2.7 Å", "on_the_relaxed_bare_face": "each element's outermost atom lies at a depth of 0.0 Å for O and 0.3 Å for Mo", "note": "The lattice lengths are the unstrained crystal's, and the bare levels the strained film's.", "bare_work_function_eV": 4.38}, "fit": "2 cells of MoO₂(001) on 5 of TiC(100), with [1-10] along [01-3], in 46.8 Å² and 114 atoms; the film is strained by −1.5% and −1.5% in the plane and +1.9% along its normal", "values": {"work_of_separation_J_per_m2": 1.67, "shortest_distance_across_A": 1.97, "contact_potential_eV": -0.2}, "standard_errors": {}, "definitions": {"work_of_separation_J_per_m2": "The energy to part the interface into two relaxed slabs, with the film still strained.", "shortest_distance_across_A": "The shortest distance between an atom of the substrate and one of the film.", "contact_potential_eV": "The film's work function less the substrate's, on the bare faces that join."}, "search": ["the learned potential PET-MAD, with D3's dispersion, relaxed 32 placings, and has a work of separation of 1.83 J/m² for this one", "TiC ends, before relaxing and in one cell of its face, in TiC, TiC at 2.2 Å", "MoO₂ ends, before relaxing and in one cell of its face, in MoO₂, MoO₂ at 1.4 Å, MoO₂ at 2.7 Å"], "other_endings": [], "bonding": "shortest distance across 1.97 Å (Mo–C, the film's atom first); contacts within 1.17 times their covalent radii and 0.7 Å of both atoms' shortest: Mo–C 4.3 per nm² at 1.97–1.98 Å, O–Ti 4.3 per nm² at 2.09–2.10 Å", "structure": {"cell_A": [[3.059, 6.118, 0.0], [-6.118, 3.059, 0.0], [0.0, 0.0, 38.4]], "symbols": "Ti C Ti C Ti C Ti C Ti C Ti C Ti C Ti C Ti C Ti C Ti C Ti C Ti C Ti C Ti C Ti C Ti C Ti C Ti C Ti C Ti C Ti C Ti C Ti C Ti C Ti C Ti C Ti C Ti C Ti C Mo O O Mo O O Mo O O Mo O O Mo O O Mo O O Mo O O Mo O O Mo O O Mo O O Mo O O Mo O O Mo O O Mo O O Mo O O Mo O O Mo O O Mo O O", "substrate_atoms": 60, "positions_from_the_learned_potential_A": [[-1.53, 4.59, 7.29], [-3.06, 3.06, 7.19], [-3.06, 3.06, 9.38], [-1.53, 4.59, 9.36], [-1.53, 4.59, 11.52], [-3.06, 3.06, 11.52], [-3.06, 3.06, 13.67], [-1.53, 4.59, 13.7], [-1.51, 4.58, 15.84], [-3.06, 3.06, 15.8], [-3.15, 3.01, 17.79], [-1.61, 4.55, 18.29], [-1.53, 7.65, 7.29], [-3.06, 6.12, 7.19], [-3.06, 6.12, 9.38], [-1.53, 7.65, 9.36], [-1.53, 7.65, 11.52], [-3.06, 6.12, 11.52], [-3.06, 6.12, 13.68], [-1.53, 7.64, 13.68], [-1.53, 7.6, 15.8], [-3.06, 6.12, 15.92], [-3.05, 6.12, 18.06], [-1.49, 7.65, 17.93], [-4.59, 4.59, 7.29], [3.06, 6.12, 7.19], [-0.0, 0.0, 9.38], [-4.59, 4.59, 9.36], [-4.59, 4.59, 11.52], [3.06, 6.12, 11.52], [3.06, 6.12, 13.67], [-4.59, 4.6, 13.68], [-4.59, 4.64, 15.79], [3.05, 6.11, 15.8], [-6.03, 3.11, 17.78], [-4.63, 4.58, 17.93], [1.53, 4.59, 7.29], [-0.0, 3.06, 7.19], [-0.0, 3.06, 9.38], [1.53, 4.59, 9.36], [1.53, 4.59, 11.52], [-0.0, 3.06, 11.52], [-0.0, 3.07, 13.68], [1.53, 4.58, 13.7], [1.51, 4.59, 15.84], [-0.01, 3.08, 15.88], [-0.02, 2.94, 18.08], [1.61, 4.61, 18.27], [-1.53, 1.53, 7.29], [-0.0, 6.12, 7.19], [-0.0, 6.12, 9.38], [-1.53, 1.53, 9.36], [-1.53, 1.53, 11.52], [-0.0, 6.12, 11.52], [0.0, 6.11, 13.68], [-1.53, 1.53, 13.68], [-1.53, 1.53, 15.8], [0.01, 6.09, 15.89], [0.03, 6.23, 18.09], [-1.54, 1.53, 17.99], [-2.3, 3.76, 30.94], [-3.95, 4.58, 31.21], [-0.66, 2.94, 31.21], [0.76, 2.23, 29.83], [-0.1, 0.52, 29.76], [1.61, 3.94, 29.76], [-2.3, 3.76, 28.47], [-4.03, 4.62, 28.48], [-0.58, 2.9, 28.48], [0.76, 2.23, 27.21], [-0.12, 0.48, 27.03], [1.63, 3.98, 27.03], [-2.3, 3.76, 25.62], [-4.04, 4.63, 25.62], [-0.56, 2.9, 25.61], [0.77, 2.2, 24.17], [-0.13, 0.54, 24.32], [1.6, 3.93, 24.29], [-2.22, 3.74, 23.05], [-3.99, 4.49, 22.95], [-0.55, 2.83, 22.85], [0.87, 2.07, 21.55], [-0.23, 0.42, 21.42], [1.58, 3.97, 21.64], [-1.98, 3.89, 20.14], [-3.82, 4.68, 20.4], [-0.3, 2.93, 20.15], [2.28, 5.29, 30.94], [0.64, 6.11, 31.21], [-2.19, 7.53, 31.21], [-0.77, 6.82, 29.83], [-1.63, 5.11, 29.76], [-2.97, 2.41, 29.76], [2.29, 5.29, 28.47], [0.56, 6.15, 28.48], [-2.1, 7.49, 28.48], [-0.77, 6.82, 27.21], [-1.65, 5.07, 27.03], [-2.95, 2.45, 27.03], [2.29, 5.29, 25.62], [0.55, 6.16, 25.62], [-2.09, 7.48, 25.61], [-0.79, 6.85, 24.16], [-1.62, 5.12, 24.29], [-2.95, 2.4, 24.31], [2.21, 5.32, 23.05], [0.53, 6.23, 22.84], [-2.15, 7.62, 22.94], [-0.88, 6.98, 21.55], [-1.61, 5.08, 21.63], [-2.84, 2.51, 21.43], [1.98, 5.15, 20.15], [0.3, 6.15, 20.16], [-2.34, 7.39, 20.37]], "relaxed_positions_A": [[-1.53, 4.59, 7.29], [-3.06, 3.06, 7.19], [-3.06, 3.06, 9.38], [-1.53, 4.59, 9.36], [-1.53, 4.59, 11.52], [-3.06, 3.06, 11.52], [-3.06, 3.06, 13.66], [-1.53, 4.59, 13.71], [-1.5, 4.58, 15.82], [-3.05, 3.06, 15.81], [-3.14, 3.02, 17.79], [-1.63, 4.55, 18.31], [-1.53, 7.65, 7.29], [-3.06, 6.12, 7.19], [-3.06, 6.12, 9.38], [-1.53, 7.65, 9.36], [-1.53, 7.65, 11.52], [-3.06, 6.12, 11.52], [-3.06, 6.12, 13.67], [-1.53, 7.64, 13.68], [-1.53, 7.6, 15.79], [-3.06, 6.12, 15.91], [-3.05, 6.12, 18.05], [-1.47, 7.67, 17.92], [-4.59, 4.59, 7.29], [3.06, 6.12, 7.19], [-0.0, 0.0, 9.38], [-4.59, 4.59, 9.36], [-4.59, 4.59, 11.52], [3.06, 6.12, 11.52], [3.06, 6.12, 13.66], [-4.59, 4.59, 13.68], [-4.59, 4.64, 15.79], [3.05, 6.11, 15.81], [-6.04, 3.1, 17.79], [-4.64, 4.57, 17.92], [1.53, 4.59, 7.29], [-0.0, 3.06, 7.19], [-0.0, 3.06, 9.38], [1.53, 4.59, 9.36], [1.53, 4.59, 11.52], [-0.0, 3.06, 11.52], [-0.0, 3.06, 13.67], [1.53, 4.58, 13.71], [1.5, 4.59, 15.82], [-0.0, 3.09, 15.89], [-0.04, 2.95, 18.12], [1.62, 4.62, 18.29], [-1.53, 1.53, 7.29], [-0.0, 6.12, 7.19], [-0.0, 6.12, 9.38], [-1.53, 1.53, 9.36], [-1.53, 1.53, 11.52], [-0.0, 6.12, 11.52], [0.0, 6.11, 13.67], [-1.53, 1.53, 13.69], [-1.53, 1.53, 15.79], [0.0, 6.08, 15.89], [0.04, 6.23, 18.12], [-1.53, 1.53, 18.0], [-2.3, 3.78, 30.96], [-3.95, 4.61, 31.23], [-0.66, 2.97, 31.23], [0.76, 2.26, 29.85], [-0.1, 0.55, 29.78], [1.62, 3.96, 29.78], [-2.3, 3.78, 28.49], [-4.03, 4.64, 28.49], [-0.58, 2.92, 28.49], [0.76, 2.26, 27.22], [-0.12, 0.51, 27.05], [1.63, 4.0, 27.05], [-2.3, 3.79, 25.63], [-4.04, 4.65, 25.63], [-0.56, 2.92, 25.63], [0.77, 2.22, 24.19], [-0.1, 0.54, 24.33], [1.59, 3.96, 24.34], [-2.23, 3.78, 23.09], [-3.98, 4.57, 22.95], [-0.59, 2.84, 22.88], [0.8, 2.1, 21.61], [-0.2, 0.41, 21.46], [1.52, 3.99, 21.72], [-2.01, 4.04, 20.18], [-3.77, 4.76, 20.38], [-0.35, 2.98, 20.19], [2.28, 5.31, 30.96], [0.64, 6.14, 31.23], [-2.19, 7.55, 31.23], [-0.77, 6.84, 29.85], [-1.63, 5.14, 29.78], [-2.97, 2.43, 29.78], [2.29, 5.31, 28.49], [0.56, 6.17, 28.49], [-2.1, 7.51, 28.49], [-0.77, 6.84, 27.22], [-1.65, 5.1, 27.05], [-2.95, 2.47, 27.05], [2.29, 5.32, 25.63], [0.55, 6.18, 25.63], [-2.09, 7.51, 25.63], [-0.79, 6.89, 24.19], [-1.61, 5.14, 24.34], [-2.97, 2.44, 24.33], [2.21, 5.32, 23.08], [0.57, 6.27, 22.88], [-2.15, 7.59, 22.94], [-0.81, 7.01, 21.61], [-1.53, 5.12, 21.71], [-2.87, 2.57, 21.47], [1.99, 5.06, 20.17], [0.34, 6.14, 20.19], [-2.37, 7.38, 20.36]], "largest_force_eV_per_A": 0.046}, "run_times": ["structure search with the learned potential PET-MAD and D3 (114 atoms): 176 s on 16 vCPUs (Intel Xeon).", "r²SCAN+rVV10 relaxation of a slab in our DFT code, 3 runs (54 to 114 atoms): 34 to 206 s each on 16 vCPUs (AMD EPYC, Intel Xeon).", "r²SCAN+rVV10 single point of a slab in our DFT code, 3 runs (54 to 114 atoms): 45 to 218 s each on 16 vCPUs (AMD EPYC)."]}